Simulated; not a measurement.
{"formula": "Zr2AgAl2", "space_group": "P4/mbm", "property": "orbital make-up of the electronic states", "method": {"name": "r²SCAN, with Löwdin's projections of the states", "program": "our DFT code", "known_error": "In our tests on 61 crystals, our DFT code and VASP agreed within 0.05 eV on a centre and 1 point on a share nine times in ten, but another choice of orbitals often changes a share by 10 to 60% of itself, and typically moves a centre by 0.1 eV, or by 0.3 for an early metal's d and 0.7 for a metal's p."}, "notes": ["Our DFT code projects the states on free atoms' orbitals, made orthogonal by Löwdin's method, and our own script averages over energy, so counts and shares are approximate.", "A shell's centre is the mean energy of the middle 80% of its filled states, over all its element's atoms, and its marks are the means around their 10% and 90% points. Its count includes its share of the bonds, so a formally empty shell has one too.", "Energies are from the Fermi level, and states are counted down to −12 eV, or −17 for Zr 4d and Al 3p. A shell may have gaps between its marks, so its centre is a mean and needn't be a level. Weight in a distant band can pull a mark far out, and the centre too.", "Densities of states are of both spins, and are converged to about 5%, except beside narrow peaks and in dips. Those at the Fermi level are averaged over about 0.1 eV, so beside a steep edge they take in its tail.", "The rest of the states lies in shells that aren't named, such as most elements' outer s, or in no orbital, as between the atoms. Most metals' empty p shells aren't projected on, so their neighbours' counts and shares take in part of that weight."], "values": {"filled_shells": {"Zr 4d": {"electrons_per_atom": 3.1, "centre_eV": -1.73, "lower_mark_eV": -4.9, "upper_mark_eV": -0.4}, "Ag 4d": {"electrons_per_atom": 9.7, "centre_eV": -5.51, "lower_mark_eV": -6.3, "upper_mark_eV": -4.6}, "Al 3p": {"electrons_per_atom": 2.4, "centre_eV": -2.7, "lower_mark_eV": -6.2, "upper_mark_eV": -0.8}}, "states_at_the_fermi_level_per_eV_per_atom": 0.33, "mean_states_per_eV_per_atom_in_ranges_from_the_fermi_level": {"−1.5 to 0 eV": 0.69, "−0.3 to 0 eV": 0.5, "0 to 0.3 eV": 0.36, "0 to 1.5 eV": 0.59}, "shares_at_the_fermi_level_percent": {"Zr 4d": 66, "Al 3p": 22, "Ag 4d": 3, "the rest": 8}, "states_at_the_fermi_level_per_eV_per_atom_of_its_element": {"Zr 4d": 0.55, "Ag 4d": 0.056, "Al 3p": 0.19}}, "structure": {"cell": {"a": 6.659, "c": 4.305}, "sites": [["Zr", "4g", 0.1639, 0.6639, 0], ["Ag", "2b", 0, 0, 0.5], ["Al", "4h", 0.3629, 0.8629, 0.5]], "relaxed_in": "r²SCAN", "starting_structure": "a calculated one from the Alexandria database"}, "ground_state": {"method": "r²SCAN", "program": "our DFT code", "energy_above_hull_meV_per_atom": 43, "magnetic_order": "none"}, "notes_on_the_results": {"notes": ["Within 1.5 eV of the Fermi level the density of states, per eV and atom and averaged over about 0.1 eV, is highest (1.08) at −1.45 eV. It stays above half of that from −2.23 to −0.63 eV, which reaches beyond those 1.5 eV. Within 1.5 eV of the Fermi level it is lowest (0.33) at +0.05 eV."]}, "run_times": {"this_property": ["Our DFT code, r²SCAN single point with density of states (10 atoms, 288 k-points, 1,500-point k-mesh for the density of states): 17 s on 16 vCPUs (AMD EPYC)."]}}